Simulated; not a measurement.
{"step": "cyclo[CCH(O)CH2CH2CCHCHCH]* + O* → cyclo[C(O)CCHCHCHCCH2CH2]* + OH*", "face": "Rh(211)", "about": "Part of a network of reactions for the thermal atomic layer deposition of Rh on itself. The slab was cut from the crystal at rev-vdW-DF2's lattice (a = 3.811 Å), and is 8.4 Å thick, with its lowest 50% of atoms held. It has (111) terraces three atoms wide, between (100) steps. In rev-vdW-DF2's tests of this slab with Cl, CO and an adatom, a finer k-mesh than the energies' moved an energy of adsorption by up to 0.02 eV (1.3%), a wider cell (where the site was the same) by 0.006 eV (0.4%), and more held layers by 0.03 eV (1.7%), where the percentages are of those energies' mean size. The clean slab has no moment in rev-vdW-DF2, but r²SCAN+rVV10 has a magnetic state that is 2 meV an atom lower, which isn't used.", "method": "Plane-wave PAW DFT in our DFT code. rev-vdW-DF2 made the structures and vibrations, from starts that learned potentials proposed, and r²SCAN+rVV10, optB88-vdW and RPBE are single points on those structures. optB88-vdW is close kin to rev-vdW-DF2, so their agreement shows little, and RPBE has no dispersion, so it binds large fragments too weakly. A star marks what is adsorbed. Each fragment is alone in its cell on a clean face, where a film that grows is crowded and rough. Energies are electronic, with no zero-point energy unless they say so. The slab is Rh120, with its lowest 60 atoms held, in a cell of 1.78 nm² by 25 Å, with a dipole correction. Its k-mesh is 2×2 shifted for structures and 2×2 shifted for energies, which are extrapolated from a Gaussian smearing of 0.2 eV. Each energy had a search for lower electronic states. rev-vdW-DF2's also tested for a magnet, and the other methods have spin only where it found one. Wavenumbers are with the slab held still, so by the reduced mass the stretch of a bond to one of its atoms is too low, by up to about half where that atom is much the lighter. Reactants and products are each at their lowest found, and apart, from runs that aren't among those timed here. Atoms count as bonded within 1.22 times the sum of their covalent radii plus 0.1 Å, and hollows of different stacking aren't told apart.", "search": "The learned potential PET-MAD began 18 scans and 40 guesses with the bonds half made, and refined the lowest, which it also tried at 24 other places. Another learned potential climbed from 32 copies of the lowest tops. DFT tried 2 of the lowest paths, and a lower one may exist. Moves between sites and conformers are taken to be faster than the step. One calculator jumped between all these structures, which is the likely cause of any warning on its trajectory's energy.", "known_errors": ["Against 15 barriers of small molecules on Ru, Rh, Ir and NiAl, derived from measurements (three are those of functionals that match molecular beams, one of them RPBE), the mean absolute error was 0.41 eV (46% of the mean size) in rev-vdW-DF2, 0.50 (55%) in r²SCAN+rVV10, 0.35 (39%) in optB88-vdW and 0.16 (18%) in RPBE. On average rev-vdW-DF2 put the 7 from the gas 0.56 eV (77%) too low, the 5 splittings on the surface 0.29 eV (31%) too low and the 3 recombinations 0.28 eV (22%) too high. In rev-vdW-DF2, 29 differences between them of over 0.2 eV (0.87 on average) were 58% off, and 86% had the right sign. So rev-vdW-DF2 missed our pass mark (0.2 eV and 25%, with differences under 50% off and 85% right in sign). RPBE met it. Trends between faces are barely tested. No measured case had a halogen, a precursor or a large ligand, or was on Mo or a silicide.", "A random 162 steps were searched again on PET-MAD alone, about three times as hard and from another seed. In rev-vdW-DF2 its top was over 0.1 eV lower (about 14% of a typical barrier) in 24, and that much higher in 11. Only 10 of the lower ones were converged saddles that lead to the products, and those were at most 0.5 eV lower.", "As a test of the program alone, VASP made r²SCAN+rVV10 single points on the same structures for 1099 steps of smaller fragments without spin. Its barriers differed from our DFT code's by a mean 0.004 eV (0.6% of their mean size), and by at most 0.03."], "outcome": "The top is a saddle that was converged on DFT's forces, with a negative curvature along its mode. DFT relaxations from its two sides gave the structures before and after it. Those could stop at 0.05 eV/Å, so either may be a shelf and no true minimum.", "top_above_the_reactants_eV": {"rev-vdW-DF2": 1.16, "r²SCAN+rVV10": 1.19, "optB88-vdW": 1.22, "RPBE": 1.37, "range": "0.21 eV, 17% of their mean size (0.06 eV without RPBE)"}, "reaction_energy_eV": {"rev-vdW-DF2": -0.35, "r²SCAN+rVV10": -0.43, "optB88-vdW": -0.33, "RPBE": -0.4, "range": "0.10 eV, 26% of their mean size (0.10 eV without RPBE)", "signs": "agree"}, "rates": {"about": "By transition-state theory, at kT/h over the highest in free energy of the top and the two sides, with no tunnelling, diffusion or count of equivalent paths. Where two fragments meet, a constant is per site, and is to be multiplied by both coverages. The adsorbate's atoms vibrate harmonically on a rigid slab, with imaginary modes and those under 50 cm⁻¹ raised to that, which understates the entropy of what is loosely bound.", "°C": [200, 300, 400], "forward": {"rev-vdW-DF2_zero_point_change_to_the_top_eV": -0.13, "rev-vdW-DF2_prefactor_over_the_top_at_300_°C_per_s": "4.8e+12", "log10_rate_constant_per_s": {"rev-vdW-DF2": [1.6, 3.6, 5.0], "r²SCAN+rVV10": [1.3, 3.3, 4.8], "optB88-vdW": [1.0, 3.1, 4.6], "RPBE": [-0.6, 1.8, 3.5], "range": [2.2, 1.8, 1.5], "range_without_RPBE": [0.6, 0.5, 0.4]}}, "backward": {"rev-vdW-DF2_zero_point_change_to_the_top_eV": -0.1, "rev-vdW-DF2_prefactor_over_the_top_at_300_°C_per_s": "9.7e+11", "log10_rate_constant_per_s": {"rev-vdW-DF2": [-3.0, -0.4, 1.4], "r²SCAN+rVV10": [-4.2, -1.4, 0.6], "optB88-vdW": [-3.4, -0.8, 1.1], "RPBE": [-5.7, -2.6, -0.5], "range": [2.7, 2.2, 1.9], "range_without_RPBE": [1.2, 1.0, 0.8]}}}, "in_rev-vdW-DF2": {"apart": {"cyclo[CCH(O)CH2CH2CCHCHCH]*": "O to 2 Rh; C to 2 Rh (×2); C to 1 Rh (×3)", "O*": "O to 2 Rh", "OH*": "O to 2 Rh", "cyclo[C(O)CCHCHCHCCH2CH2]*": "O to 2 Rh; C to 2 Rh (×2); C to 1 Rh (×3)"}, "along_the_path": {"before": {"eV_against_the_top_on_the_structures_mesh": -0.7, "parting_C2–H3_Å": 1.12, "forming_H3–O18_Å": 2.72, "bonded": "O to 2 Rh; C to 2 Rh (×2); C to 1 Rh (×3); O to 3 Rh"}, "top": {"eV_against_the_top_on_the_structures_mesh": 0.0, "parting_C2–H3_Å": 1.33, "forming_H3–O18_Å": 1.27, "bonded": "O to 2 Rh (×2); C to 2 Rh (×2); C to 1 Rh (×3)"}, "after": {"eV_against_the_top_on_the_structures_mesh": -0.73, "parting_C2–H3_Å": 2.47, "forming_H3–O18_Å": 0.98, "bonded": "O to 2 Rh (×2); C to 2 Rh (×2); C to 1 Rh (×3)"}}, "at_the_top": {"bonds_to_the_slab_Å": {"O1–Rh(s)": [2.1, 2.14], "C4–Rh(s)": [2.06, 2.1], "C5–Rh(s)": [2.15], "C7–Rh(s)": [2.5], "C9–Rh(s)": [2.11], "C11–Rh(s)": [2.02, 2.1], "O18–Rh(s)": [1.95, 2.02]}, "own_bonds_Å": {"O1–C2": 1.39, "C2–H3": 1.33, "C2–C4": 1.48, "C4–C5": 1.48, "C5–C7": 1.45, "C7–C9": 1.44, "C9–C11": 1.47, "C11–C12": 1.51, "C2–C15": 1.52, "C12–C15": 1.55}, "bader_charge_e": -1.32, "bader_charges_e": {"O1": -0.95, "C2": 0.4, "C4": -0.2, "C5": -0.08, "C7": -0.07, "C9": -0.1, "C11": -0.19, "C12": 0.04, "C15": 0.05, "O18": -0.8}, "work_function_eV": {"clean": 5.14, "with_it": 4.69}, "d_band_centre_of_the_bonded_atoms_when_clean_eV": -1.74, "largest_move_of_a_slab_atom_Å": 0.17, "wavenumbers_cm-1": "1369i 118 160 179 222 271 279 296 320 332 364 398 434 439 465 489 524 539 569 652 691 746 773 789 836 857 885 899 911 924 984 1022 1045 1096 1113 1139 1147 1181 1233 1260 1280 1294 1323 1362 1397 1413 1438 2860 2920 2953 2969 2995 2997 3062", "structure_Å": "O1 0.00 0.00 0.73; C2 0.20 1.16 1.45; H3 -1.07 1.33 1.81; C4 0.55 2.35 0.64; C5 0.95 3.65 1.23; H6 0.15 4.30 1.61; C7 2.26 3.84 1.80; H8 2.41 4.74 2.41; C9 3.29 2.84 1.84; H10 4.06 2.97 2.61; C11 3.06 1.48 1.30; C12 2.47 0.45 2.24; H13 2.40 -0.54 1.76; H14 3.12 0.34 3.12; C15 1.05 0.89 2.68; H16 0.58 0.08 3.26; H17 1.09 1.79 3.31; O18 -2.28 1.07 1.53; Rh(s) 0.29 0.07 -1.35; Rh(s) -2.03 -0.35 0.12; Rh(s) -0.29 2.71 -1.21; Rh(s) 2.17 1.81 -0.57; Rh(s) 1.59 4.55 -0.62; Rh(s) 4.05 3.69 0.06; Rh(s) 4.56 0.95 0.05; Rh(s) -2.62 2.34 0.08"}}, "notes": ["Whatever has over nine atoms other than H is in a wider cell than the rest. Each energy is taken against its own cell's clean slab."], "run_times": ["a search for a fragment's poses with the learned potential PET-MAD (137 atoms): 1,132 s on 16 vCPUs (Intel Xeon).", "a search for a step's saddles with the learned potential PET-MAD (138 atoms): 3,210 s on 16 vCPUs (AMD EPYC).", "rev-vdW-DF2 search for a saddle and its ends in our DFT code, with the learned potential PET-MAD choosing the steps (138 atoms): 2,332 s on 16 vCPUs (AMD EPYC).", "rev-vdW-DF2 relaxation of a slab in our DFT code (120 atoms): 124 s on 16 vCPUs (AMD EPYC).", "rev-vdW-DF2 single point on a slab in our DFT code, with a search for lower electronic states, 3 runs (120 to 138 atoms): 351 to 678 s each on 16 vCPUs (AMD EPYC, Intel Xeon).", "r²SCAN+rVV10 single point on a slab in our DFT code, with a search for lower electronic states, 2 runs (120 to 138 atoms): 295 to 305 s each on 16 vCPUs (AMD EPYC).", "optB88-vdW single point on a slab in our DFT code, with a search for lower electronic states, 2 runs (120 to 138 atoms): 85 to 149 s each on 16 vCPUs (AMD EPYC).", "RPBE single point on a slab in our DFT code, with a search for lower electronic states, 2 runs (120 to 138 atoms): 80 to 174 s each on 16 vCPUs (AMD EPYC, Intel Xeon).", "searches for saddles and their ends with a learned potential, and not DFT (138 atoms): 26 s on one shared H100.", "rev-vdW-DF2 force constants of an adsorbate by finite differences in our DFT code, 3 runs (138 atoms): 1,906 to 2,614 s each on 16 vCPUs (AMD EPYC, Intel Xeon)."]}